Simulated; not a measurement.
{"series": "A free film of monoclinic (P2₁/c) ZrO2 with (-111) faces, 8 layers of cations thick, at its crystal's own lattice, with both faces ended alike", "what_changes": "the ending", "about": "These values are gathered from the members' own records, and the series may have further members that aren't given here. A pair of members is compared in the methods that have both. The methods disagree on it if two put it in opposite orders, each by more than any stated margin, and it's otherwise too close to tell if one is within that margin. Signs are counted likewise. A percentage is null where the mean size is within the margin. Agreement between methods doesn't show that they're right.", "quantities": [{"quantity": "the film's gap, in eV", "methods_and_checks": [{"for": ["bare"], "about": "Single points, in VASP unless another code is named, on r²SCAN+rVV10 structures that the learned potential PET-MAD searched, at 0 K with static nuclei. One-shot HSE06 is HSE06's energy and levels on r²SCAN+rVV10's orbitals, without self-consistency. The crystals' ionisation energies in HSE06, one-shot or self-consistent, against 9 from photoemission on oxides and GaN: 7% off on average (our mark is 10%), and 3 are too large in size; the changes between them are 71% off (mark 50%), and 24 of 27 go the right way. This missed our marks. A search with twice the effort, from another seed, found a lower form, by over 0.02 J/m², in 0 of 40 bare films that keep their phase. The largest gain was 0.00 J/m², or 0% of their mean surface energy. The records give the forms so found, but a film with no such start may have missed as much. One-shot gaps are wider than self-consistent ones by 10% in TiO2, 32% in CeO2, and within 5% of them in our other compounds that had both."}, {"for": ["4 × (H2O taken up) on each face"], "about": "Single points, in VASP unless another code is named, on r²SCAN+rVV10 structures that the learned potential PET-MAD searched, at 0 K with static nuclei. One-shot HSE06 is HSE06's energy and levels on r²SCAN+rVV10's orbitals, without self-consistency. The crystals' ionisation energies in HSE06, one-shot or self-consistent, against 9 from photoemission on oxides and GaN: 7% off on average (our mark is 10%), and 3 are too large in size; the changes between them are 71% off (mark 50%), and 24 of 27 go the right way. This missed our marks. A search with twice the effort, from another seed, found a lower form, by over 0.02 J/m², in 3 of 34 films with an ending or moved ions that keep their phase. The largest gain was 0.09 J/m², or 8% of their mean surface energy. The records give the forms so found, but a film with no such start may have missed as much. With hydrogen on the faces, the levels depend on which of several nearly tied arrangements is lowest. In 33 of our first 94 watered films with several forms, those within 0.1 eV of each other differed by over 0.5 eV in the vacuum's step, and by up to 1.9 eV, or 30% of an ionisation energy. One-shot gaps are wider than self-consistent ones by 10% in TiO2, 32% in CeO2, and within 5% of them in our other compounds that had both."}, {"for": ["4 × (O replaced by 2 F) on each face"], "about": "Single points, in VASP unless another code is named, on r²SCAN+rVV10 structures that the learned potential PET-MAD searched, at 0 K with static nuclei. One-shot HSE06 is HSE06's energy and levels on r²SCAN+rVV10's orbitals, without self-consistency. The crystals' ionisation energies in HSE06, one-shot or self-consistent, against 9 from photoemission on oxides and GaN: 7% off on average (our mark is 10%), and 3 are too large in size; the changes between them are 71% off (mark 50%), and 24 of 27 go the right way. This missed our marks. A search with twice the effort, from another seed, found a lower form, by over 0.02 J/m², in 3 of 34 films with an ending or moved ions that keep their phase. The largest gain was 0.09 J/m², or 8% of their mean surface energy. The records give the forms so found, but a film with no such start may have missed as much. One-shot gaps are wider than self-consistent ones by 10% in TiO2, 32% in CeO2, and within 5% of them in our other compounds that had both."}], "members": [{"member": "bare", "r²SCAN+rVV10": 3.86, "one-shot HSE06": 5.05}, {"member": "4 × (H2O taken up) on each face", "note": "Some of its molecules are on no cation, and its levels depend on how those are turned, so they aren't compared."}, {"member": "4 × (O replaced by 2 F) on each face", "r²SCAN+rVV10": 4.18, "one-shot HSE06": 5.35}], "agreement": {"margin": 0.05, "one-shot HSE06 against r²SCAN+rVV10": {"on_each_member's_sign": {"agree": 2, "disagree": 0}, "on_each_pair's_order": {"agree": 1, "disagree": 0}, "mean_difference": 1.18, "mean_absolute_difference_as_percent_of_the_mean_size": 29.4, "mean_absolute_difference_in_changes_between_members_as_percent_of_their_mean_size": 6.3}}}, {"quantity": "the crystal's ionisation energy through the film's faces, as their mean, in eV", "methods_and_checks": [{"for": ["bare"], "about": "Single points, in VASP unless another code is named, on r²SCAN+rVV10 structures that the learned potential PET-MAD searched, at 0 K with static nuclei. One-shot HSE06 is HSE06's energy and levels on r²SCAN+rVV10's orbitals, without self-consistency. The crystals' ionisation energies in HSE06, one-shot or self-consistent, against 9 from photoemission on oxides and GaN: 7% off on average (our mark is 10%), and 3 are too large in size; the changes between them are 71% off (mark 50%), and 24 of 27 go the right way. This missed our marks. A search with twice the effort, from another seed, found a lower form, by over 0.02 J/m², in 0 of 40 bare films that keep their phase. The largest gain was 0.00 J/m², or 0% of their mean surface energy. The records give the forms so found, but a film with no such start may have missed as much. One-shot gaps are wider than self-consistent ones by 10% in TiO2, 32% in CeO2, and within 5% of them in our other compounds that had both."}, {"for": ["4 × (H2O taken up) on each face"], "about": "Single points, in VASP unless another code is named, on r²SCAN+rVV10 structures that the learned potential PET-MAD searched, at 0 K with static nuclei. One-shot HSE06 is HSE06's energy and levels on r²SCAN+rVV10's orbitals, without self-consistency. The crystals' ionisation energies in HSE06, one-shot or self-consistent, against 9 from photoemission on oxides and GaN: 7% off on average (our mark is 10%), and 3 are too large in size; the changes between them are 71% off (mark 50%), and 24 of 27 go the right way. This missed our marks. A search with twice the effort, from another seed, found a lower form, by over 0.02 J/m², in 3 of 34 films with an ending or moved ions that keep their phase. The largest gain was 0.09 J/m², or 8% of their mean surface energy. The records give the forms so found, but a film with no such start may have missed as much. With hydrogen on the faces, the levels depend on which of several nearly tied arrangements is lowest. In 33 of our first 94 watered films with several forms, those within 0.1 eV of each other differed by over 0.5 eV in the vacuum's step, and by up to 1.9 eV, or 30% of an ionisation energy. One-shot gaps are wider than self-consistent ones by 10% in TiO2, 32% in CeO2, and within 5% of them in our other compounds that had both."}, {"for": ["4 × (O replaced by 2 F) on each face"], "about": "Single points, in VASP unless another code is named, on r²SCAN+rVV10 structures that the learned potential PET-MAD searched, at 0 K with static nuclei. One-shot HSE06 is HSE06's energy and levels on r²SCAN+rVV10's orbitals, without self-consistency. The crystals' ionisation energies in HSE06, one-shot or self-consistent, against 9 from photoemission on oxides and GaN: 7% off on average (our mark is 10%), and 3 are too large in size; the changes between them are 71% off (mark 50%), and 24 of 27 go the right way. This missed our marks. A search with twice the effort, from another seed, found a lower form, by over 0.02 J/m², in 3 of 34 films with an ending or moved ions that keep their phase. The largest gain was 0.09 J/m², or 8% of their mean surface energy. The records give the forms so found, but a film with no such start may have missed as much. One-shot gaps are wider than self-consistent ones by 10% in TiO2, 32% in CeO2, and within 5% of them in our other compounds that had both."}], "members": [{"member": "bare", "r²SCAN+rVV10": 7.17, "one-shot HSE06": 7.9}, {"member": "4 × (H2O taken up) on each face", "note": "Some of its molecules are on no cation, and its levels depend on how those are turned, so they aren't compared."}, {"member": "4 × (O replaced by 2 F) on each face", "r²SCAN+rVV10": 9.53, "one-shot HSE06": 10.26}], "agreement": {"margin": 0.05, "one-shot HSE06 against r²SCAN+rVV10": {"on_each_member's_sign": {"agree": 2, "disagree": 0}, "on_each_pair's_order": {"agree": 1, "disagree": 0}, "mean_difference": 0.73, "mean_absolute_difference_as_percent_of_the_mean_size": 8.7, "mean_absolute_difference_in_changes_between_members_as_percent_of_their_mean_size": 0.0}}}, {"quantity": "the mean surface stress, in N/m", "methods_and_checks": [{"for": ["bare"], "about": "Single points, in VASP unless another code is named, on r²SCAN+rVV10 structures that the learned potential PET-MAD searched, at 0 K with static nuclei. One-shot HSE06 is HSE06's energy and levels on r²SCAN+rVV10's orbitals, without self-consistency. It hasn't been checked against measurements. A search with twice the effort, from another seed, found a lower form, by over 0.02 J/m², in 0 of 40 bare films that keep their phase. The largest gain was 0.00 J/m², or 0% of their mean surface energy. The records give the forms so found, but a film with no such start may have missed as much."}, {"for": ["4 × (H2O taken up) on each face", "4 × (O replaced by 2 F) on each face"], "about": "Single points, in VASP unless another code is named, on r²SCAN+rVV10 structures that the learned potential PET-MAD searched, at 0 K with static nuclei. One-shot HSE06 is HSE06's energy and levels on r²SCAN+rVV10's orbitals, without self-consistency. It hasn't been checked against measurements. A search with twice the effort, from another seed, found a lower form, by over 0.02 J/m², in 3 of 34 films with an ending or moved ions that keep their phase. The largest gain was 0.09 J/m², or 8% of their mean surface energy. The records give the forms so found, but a film with no such start may have missed as much."}], "members": [{"member": "bare", "r²SCAN+rVV10": 2.93}, {"member": "4 × (H2O taken up) on each face", "note": "Some of its molecules are on no cation, and its levels depend on how those are turned, so they aren't compared.", "r²SCAN+rVV10": 1.44}, {"member": "4 × (O replaced by 2 F) on each face", "r²SCAN+rVV10": -0.95}]}]}